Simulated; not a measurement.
{"formula": "C26H24CoF2N8O10", "space_group": "P-1", "property": "magnetic ground state among collinear orders", "method": {"name": "r²SCAN+rVV10", "program": "dft", "known_error": "On insulators without a U in our tests, it told rightly whether a magnet has a net moment or is an antiferromagnet in 124 of 135, missed measured ordered moments by 0.4 μB on average, and gave an order to 9 of 22 that really have none. Its competing phases and elements may have used any of our builds. Put on one zero, their energies agreed within 0.13 meV per atom in nine of ten, but about one magnetic run in fifty ended in another state."}, "notes": ["The moments are spins alone, and a site's is that within a sphere whose radius is about 0.4 of its atom's shortest bond.", "Without a U, the gap in r²SCAN+rVV10 of a compound with moments on an open d shell can be several times too narrow."], "caution": "Some of these results are doubtful; see the notes after them.", "structure": {"cell": {"a": 7.234, "b": 8.212, "c": 11.84, "alpha": 88.12, "beta": 87.14, "gamma": 68.9}, "sites": [["Co", "1a", 0, 0, 0], ["C", "2i", 0.0926, 0.0507, 0.2381], ["C", "2i", 0.1717, 0.773, 0.2204], ["C", "2i", 0.1812, 0.2621, 0.5722], ["C", "2i", 0.2153, 0.424, 0.7368], ["C", "2i", 0.2139, 0.6035, 0.1829], ["C", "2i", 0.2134, 0.8017, 0.3316], ["C", "2i", 0.2961, 0.107, 0.6315], ["C", "2i", 0.3001, 0.4676, 0.2582], ["C", "2i", 0.3041, 0.1925, 0.9946], ["C", "2i", 0.2983, 0.6656, 0.4077], ["C", "2i", 0.3419, 0.4981, 0.3684], ["C", "2i", 0.3619, 0.1119, 0.7353], ["C", "2i", 0.403, 0.2648, 0.8985], ["O", "2i", 0.1145, 0.266, 0.4773], ["O", "2i", 0.1438, 0.1745, 0.9758], ["O", "2i", 0.1786, 0.5652, 0.7813], ["O", "2i", 0.2555, 0.7869, 0.9368], ["O", "2i", 0.3961, 0.1591, 0.0847], ["N", "2i", 0.0972, 0.9327, 0.164], ["N", "2i", 0.1514, 0.4122, 0.6306], ["N", "2i", 0.158, 0.9802, 0.3396], ["N", "2i", 0.3235, 0.2671, 0.7873], ["H", "2i", 0.0432, 0.1894, 0.2217], ["H", "2i", 0.063, 0.5278, 0.5943], ["H", "2i", 0.1629, 0.0539, 0.4065], ["H", "2i", 0.1802, 0.5813, 0.098], ["H", "2i", 0.2433, 0.708, 0.8808], ["H", "2i", 0.3337, 0.3349, 0.2313], ["H", "2i", 0.324, 0.6894, 0.4938], ["H", "2i", 0.3837, 0.803, 0.9224], ["H", "2i", 0.3904, 0.3973, 0.9174], ["H", "2i", 0.4068, 0.3875, 0.4242], ["H", "2i", 0.4498, -0.0038, 0.782], ["H", "2i", 0.4405, 0.8162, 0.1058], ["F", "2i", 0.3357, 0.9544, 0.5791]], "relaxed_in": "r²SCAN+rVV10", "starting_structure": "a measured one from the Crystallography Open Database"}, "values": {"magnetic_order": "ferromagnetic", "kind_of_order_is_decided_in_this_method": false, "net_moment_μB_per_formula_unit": 3.0, "magnetisation_T": 0.053, "site_moments_μB": {"Co": 2.58}}, "ground_state": {"method": "r²SCAN+rVV10", "program": "dft", "energy_above_hull_meV_per_atom": 197}, "notes_on_the_results": {"notes": ["Its volume ends 6% smaller than in the measured structure from which it began. The calculation leaves out thermal and zero-point expansion.", "The magnetic order is undecided, since the lowest states are too close to rank with confidence. One of them has opposed spins and no net moment, and the values are for another. The spins lie 7.2 Å or more apart and hardly couple, so they would be paramagnetic at all but the lowest temperatures.", "This is the lowest state found from nine collinear starts. With the full k-points, and relaxed only where that promised a gain, the best other state, in which the share of Co–Co pairs that are opposed is none at 7.23 Å, none at 8.21 Å and all at 11.84 Å, lies within 0.1 meV per Co of it.", "Other spin states of Co were relaxed from the one that is given, of a net 3 μB per Co, with any net moment held. They kept its symmetry, so another distortion could lower them. The state of 1 μB lies 319 meV per Co higher."]}}